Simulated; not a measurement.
{"formula": "SrZnSn(PO4)2", "space_group": "P-1", "property": "infrared spectrum", "method": {"name": "r²SCAN, from the harmonic vibrations at Γ and the Born charges", "program": "dft", "known_error": "In our tests of r²SCAN on 200 measured infrared and Raman lines of 41 crystals, half of the frequencies were within 1.6% and nine in ten within 7%, soft ones worst, but no intensity was compared with a measurement."}, "notes": ["By symmetry, the optical modes are 39Ag, seen in Raman spectra alone; and 36Au, seen in infrared spectra alone.", "Only a few kinds of bond are examined in naming a mode's motion, so it may also stretch others.", "The lines are at their harmonic, transverse frequencies. Stability away from Γ wasn't calculated. Intensities are areas, averaged over directions and for a mole of the formula as it's written. A relative one has the largest as 100, and is null where symmetry forbids the line. Only the main shares of the kinetic energy are given.", "The values leave out spin–orbit coupling.", "The remaining notes are on the crystal's structure and ground state.", "The gap in r²SCAN is typically 20 to 30% too narrow, by our tests."], "caution": "Some of these results are doubtful; see the notes after them.", "values": {"infrared_active_lines": 36, "strongest_line_cm-1": 991, "its_intensity_km_per_mol": 1023, "total_intensity_km_per_mol": 8512, "highest_polar_longitudinal_frequency_cm-1": 1174, "lines": [{"frequency_cm-1": 54, "symmetry": "Ag", "relative_intensity": null, "raman_active": true, "kinetic_energy": "Sn 56%, O 24%"}, {"frequency_cm-1": 64, "symmetry": "Ag", "relative_intensity": null, "raman_active": true, "kinetic_energy": "Sn 48%, Sr 25%, O 17%"}, {"frequency_cm-1": 70, "symmetry": "Au", "relative_intensity": 4, "raman_active": false, "kinetic_energy": "Sn 31%, Zn 24%, O 24%"}, {"frequency_cm-1": 73, "symmetry": "Ag", "relative_intensity": null, "raman_active": true, "kinetic_energy": "O 41%, Zn 25%"}, {"frequency_cm-1": 85, "symmetry": "Ag", "relative_intensity": null, "raman_active": true, "kinetic_energy": "Sn 39%, Zn 31%, O 20%"}, {"frequency_cm-1": 92, "symmetry": "Au", "relative_intensity": 5, "raman_active": false, "kinetic_energy": "Sr 31%, Sn 22%, O 21%"}, {"frequency_cm-1": 95, "symmetry": "Ag", "relative_intensity": null, "raman_active": true, "kinetic_energy": "Zn 36%, O 28%, Sr 19%"}, {"frequency_cm-1": 99, "symmetry": "Au", "relative_intensity": 0, "raman_active": false, "kinetic_energy": "O 48%, Sn 26%"}, {"frequency_cm-1": 107, "symmetry": "Ag", "relative_intensity": null, "raman_active": true, "kinetic_energy": "O 39%, Sr 38%"}, {"frequency_cm-1": 110, "symmetry": "Ag", "relative_intensity": null, "raman_active": true, "kinetic_energy": "O 45%, Sr 27%"}, {"frequency_cm-1": 112, "symmetry": "Au", "relative_intensity": 8, "raman_active": false, "kinetic_energy": "O 49%, Zn 25%, Sn 17%"}, {"frequency_cm-1": 120, "symmetry": "Au", "relative_intensity": 2, "raman_active": false, "kinetic_energy": "Sr 40%, O 28%, Sn 27%"}, {"frequency_cm-1": 124, "symmetry": "Ag", "relative_intensity": null, "raman_active": true, "kinetic_energy": "Sr 38%, O 34%"}, {"frequency_cm-1": 130, "symmetry": "Au", "relative_intensity": 0, "raman_active": false, "kinetic_energy": "O 74%", "motion": "turns PO₄ groups"}, {"frequency_cm-1": 133, "symmetry": "Ag", "relative_intensity": null, "raman_active": true, "kinetic_energy": "O 65%"}, {"frequency_cm-1": 138, "symmetry": "Ag", "relative_intensity": null, "raman_active": true, "kinetic_energy": "O 31%, Sr 27%, Zn 19%"}, {"frequency_cm-1": 139, "symmetry": "Au", "relative_intensity": 3, "raman_active": false, "kinetic_energy": "Sr 36%, O 25%, Zn 23%"}, {"frequency_cm-1": 151, "symmetry": "Ag", "relative_intensity": null, "raman_active": true, "kinetic_energy": "O 52%, Sr 25%"}, {"frequency_cm-1": 155, "symmetry": "Au", "relative_intensity": 15, "raman_active": false, "kinetic_energy": "O 64%, Sr 22%"}, {"frequency_cm-1": 160, "symmetry": "Ag", "relative_intensity": null, "raman_active": true, "kinetic_energy": "O 57%, Zn 20%"}, {"frequency_cm-1": 160, "symmetry": "Au", "relative_intensity": 10, "raman_active": false, "kinetic_energy": "Sr 47%, O 42%"}, {"frequency_cm-1": 169, "symmetry": "Ag", "relative_intensity": null, "raman_active": true, "kinetic_energy": "O 40%, Sr 40%"}, {"frequency_cm-1": 176, "symmetry": "Au", "relative_intensity": 13, "raman_active": false, "kinetic_energy": "O 60%"}, {"frequency_cm-1": 179, "symmetry": "Au", "relative_intensity": 10, "raman_active": false, "kinetic_energy": "O 55%, Zn 17%"}, {"frequency_cm-1": 180, "symmetry": "Ag", "relative_intensity": null, "raman_active": true, "kinetic_energy": "O 71%"}, {"frequency_cm-1": 207, "symmetry": "Ag", "relative_intensity": null, "raman_active": true, "kinetic_energy": "O 65%"}, {"frequency_cm-1": 208, "symmetry": "Au", "relative_intensity": 10, "raman_active": false, "kinetic_energy": "O 57%"}, {"frequency_cm-1": 230, "symmetry": "Ag", "relative_intensity": null, "raman_active": true, "kinetic_energy": "O 64%, P 17%", "motion": "shifts PO₄ groups"}, {"frequency_cm-1": 242, "symmetry": "Au", "relative_intensity": 25, "raman_active": false, "kinetic_energy": "O 64%, P 18%"}, {"frequency_cm-1": 249, "symmetry": "Au", "relative_intensity": 14, "raman_active": false, "kinetic_energy": "O 59%, Zn 21%"}, {"frequency_cm-1": 252, "symmetry": "Ag", "relative_intensity": null, "raman_active": true, "kinetic_energy": "O 60%, Zn 27%"}, {"frequency_cm-1": 265, "symmetry": "Au", "relative_intensity": 11, "raman_active": false, "kinetic_energy": "O 68%, Zn 19%"}, {"frequency_cm-1": 269, "symmetry": "Ag", "relative_intensity": null, "raman_active": true, "kinetic_energy": "O 78%", "motion": "turns PO₄ groups"}, {"frequency_cm-1": 276, "symmetry": "Au", "relative_intensity": 13, "raman_active": false, "kinetic_energy": "O 68%"}, {"frequency_cm-1": 290, "symmetry": "Ag", "relative_intensity": null, "raman_active": true, "kinetic_energy": "O 68%, Sn 16%"}, {"frequency_cm-1": 295, "symmetry": "Au", "relative_intensity": 13, "raman_active": false, "kinetic_energy": "O 69%"}, {"frequency_cm-1": 297, "symmetry": "Ag", "relative_intensity": null, "raman_active": true, "kinetic_energy": "O 63%, Zn 27%"}, {"frequency_cm-1": 317, "symmetry": "Ag", "relative_intensity": null, "raman_active": true, "kinetic_energy": "O 60%, P 17%"}, {"frequency_cm-1": 318, "symmetry": "Au", "relative_intensity": 15, "raman_active": false, "kinetic_energy": "O 72%"}, {"frequency_cm-1": 342, "symmetry": "Au", "relative_intensity": 2, "raman_active": false, "kinetic_energy": "O 97%", "motion": "bends PO₄ groups"}, {"frequency_cm-1": 359, "symmetry": "Ag", "relative_intensity": null, "raman_active": true, "kinetic_energy": "O 98%", "motion": "bends PO₄ groups"}, {"frequency_cm-1": 384, "symmetry": "Au", "relative_intensity": 3, "raman_active": false, "kinetic_energy": "O 95%", "motion": "bends PO₄ groups"}, {"frequency_cm-1": 387, "symmetry": "Ag", "relative_intensity": null, "raman_active": true, "kinetic_energy": "O 96%", "motion": "bends PO₄ groups"}, {"frequency_cm-1": 473, "symmetry": "Au", "relative_intensity": 10, "raman_active": false, "kinetic_energy": "O 96%", "motion": "bends PO₄ groups"}, {"frequency_cm-1": 474, "symmetry": "Ag", "relative_intensity": null, "raman_active": true, "kinetic_energy": "O 96%", "motion": "bends PO₄ groups"}, {"frequency_cm-1": 497, "symmetry": "Ag", "relative_intensity": null, "raman_active": true, "kinetic_energy": "O 94%", "motion": "bends PO₄ groups"}, {"frequency_cm-1": 498, "symmetry": "Au", "relative_intensity": 8, "raman_active": false, "kinetic_energy": "O 86%", "motion": "bends PO₄ groups"}, {"frequency_cm-1": 511, "symmetry": "Au", "relative_intensity": 15, "raman_active": false, "kinetic_energy": "O 78%, P 21%", "motion": "bends PO₄ groups"}, {"frequency_cm-1": 517, "symmetry": "Ag", "relative_intensity": null, "raman_active": true, "kinetic_energy": "O 74%, P 26%", "motion": "bends PO₄ groups"}, {"frequency_cm-1": 525, "symmetry": "Au", "relative_intensity": 6, "raman_active": false, "kinetic_energy": "O 74%, P 25%", "motion": "bends PO₄ groups"}, {"frequency_cm-1": 533, "symmetry": "Au", "relative_intensity": 15, "raman_active": false, "kinetic_energy": "O 76%, P 23%", "motion": "bends PO₄ groups"}, {"frequency_cm-1": 536, "symmetry": "Ag", "relative_intensity": null, "raman_active": true, "kinetic_energy": "O 79%, P 21%", "motion": "bends PO₄ groups"}, {"frequency_cm-1": 542, "symmetry": "Ag", "relative_intensity": null, "raman_active": true, "kinetic_energy": "O 74%, P 25%", "motion": "bends PO₄ groups"}, {"frequency_cm-1": 580, "symmetry": "Au", "relative_intensity": 17, "raman_active": false, "kinetic_energy": "O 70%, P 28%", "motion": "bends PO₄ groups"}, {"frequency_cm-1": 581, "symmetry": "Ag", "relative_intensity": null, "raman_active": true, "kinetic_energy": "O 69%, P 28%", "motion": "bends PO₄ groups"}, {"frequency_cm-1": 606, "symmetry": "Au", "relative_intensity": 17, "raman_active": false, "kinetic_energy": "O 73%, P 26%", "motion": "bends PO₄ groups"}, {"frequency_cm-1": 612, "symmetry": "Ag", "relative_intensity": null, "raman_active": true, "kinetic_energy": "O 74%, P 25%", "motion": "bends PO₄ groups"}, {"frequency_cm-1": 648, "symmetry": "Ag", "relative_intensity": null, "raman_active": true, "kinetic_energy": "O 69%, P 29%", "motion": "bends PO₄ groups"}, {"frequency_cm-1": 648, "symmetry": "Au", "relative_intensity": 25, "raman_active": false, "kinetic_energy": "O 67%, P 31%", "motion": "bends PO₄ groups"}, {"frequency_cm-1": 911, "symmetry": "Ag", "relative_intensity": null, "raman_active": true, "kinetic_energy": "O 69%, P 30%", "motion": "stretches P–O antisymmetrically"}, {"frequency_cm-1": 916, "symmetry": "Au", "relative_intensity": 91, "raman_active": false, "kinetic_energy": "O 71%, P 29%", "motion": "stretches P–O antisymmetrically"}, {"frequency_cm-1": 959, "symmetry": "Au", "relative_intensity": 9, "raman_active": false, "kinetic_energy": "O 95%", "motion": "stretches P–O"}, {"frequency_cm-1": 965, "symmetry": "Ag", "relative_intensity": null, "raman_active": true, "kinetic_energy": "O 96%", "motion": "stretches P–O"}, {"frequency_cm-1": 967, "symmetry": "Ag", "relative_intensity": null, "raman_active": true, "kinetic_energy": "O 65%, P 35%", "motion": "stretches P–O antisymmetrically"}, {"frequency_cm-1": 977, "symmetry": "Au", "relative_intensity": 59, "raman_active": false, "kinetic_energy": "O 83%, P 17%", "motion": "stretches P–O"}, {"frequency_cm-1": 984, "symmetry": "Ag", "relative_intensity": null, "raman_active": true, "kinetic_energy": "O 87%", "motion": "stretches P–O"}, {"frequency_cm-1": 988, "symmetry": "Au", "relative_intensity": 78, "raman_active": false, "kinetic_energy": "O 65%, P 35%", "motion": "stretches P–O antisymmetrically"}, {"frequency_cm-1": 991, "symmetry": "Au", "relative_intensity": 100, "raman_active": false, "kinetic_energy": "O 64%, P 36%", "motion": "stretches P–O antisymmetrically"}, {"frequency_cm-1": 998, "symmetry": "Ag", "relative_intensity": null, "raman_active": true, "kinetic_energy": "O 61%, P 39%", "motion": "stretches P–O antisymmetrically"}, {"frequency_cm-1": 1069, "symmetry": "Ag", "relative_intensity": null, "raman_active": true, "kinetic_energy": "O 62%, P 37%", "motion": "stretches P–O antisymmetrically"}, {"frequency_cm-1": 1084, "symmetry": "Au", "relative_intensity": 20, "raman_active": false, "kinetic_energy": "O 62%, P 38%", "motion": "stretches P–O antisymmetrically"}, {"frequency_cm-1": 1108, "symmetry": "Au", "relative_intensity": 99, "raman_active": false, "kinetic_energy": "O 59%, P 41%", "motion": "stretches P–O antisymmetrically"}, {"frequency_cm-1": 1126, "symmetry": "Au", "relative_intensity": 84, "raman_active": false, "kinetic_energy": "O 59%, P 41%", "motion": "stretches P–O antisymmetrically"}, {"frequency_cm-1": 1133, "symmetry": "Ag", "relative_intensity": null, "raman_active": true, "kinetic_energy": "O 58%, P 42%", "motion": "stretches P–O antisymmetrically"}, {"frequency_cm-1": 1145, "symmetry": "Ag", "relative_intensity": null, "raman_active": true, "kinetic_energy": "O 59%, P 41%", "motion": "stretches P–O antisymmetrically"}]}, "structure": {"cell": {"a": 5.343, "b": 8.291, "c": 9.474, "alpha": 109.89, "beta": 106.34, "gamma": 93.36}, "sites": [["Sr", "2i", 0.1144, 0.2622, 0.5089], ["Zn", "2i", 0.399, 0.6959, 0.8895], ["Sn", "2i", 0.0083, 0.8383, 0.1144], ["P", "2i", 0.1807, 0.5184, 0.245], ["P", "2i", 0.4513, 0.9776, 0.7365], ["O", "2i", 0.0516, 0.6052, 0.9014], ["O", "2i", 0.1328, 0.7083, 0.2697], ["O", "2i", 0.1704, 0.4918, 0.3937], ["O", "2i", 0.2441, 0.0419, 0.6331], ["O", "2i", 0.3048, 0.8215, 0.7501], ["O", "2i", 0.3061, 0.0676, 0.3169], ["O", "2i", 0.4473, 0.4982, 0.2125], ["O", "2i", 0.4055, 0.8735, 0.0958]], "relaxed_in": "r²SCAN", "starting_structure": "a calculated one from the Alexandria database"}, "ground_state": {"method": "r²SCAN", "program": "dft", "energy_above_hull_meV_per_atom": 38, "magnetic_order": "none"}, "notes_on_the_results": {"notes": ["The second strongest line, at 1108 cm⁻¹, is 99% as strong as the strongest, so a small error could make them change places.", "The Born charges, as means over directions and each element's atoms, are 2.70 for Sr, 2.21 for Zn, 2.77 for Sn, 3.38 for P and −1.81 for O. A line's dipole needn't follow from the mean Born charges, since their principal values run from 2.52 to 4.11 for P and from −3.52 to −0.88 for O."]}, "run_times": {"this_property": ["r²SCAN DFPT Γ-point phonons, permittivity and Born charges with their ground state (26 atoms, 36 k-points, further k-points of its own for the field's response): 1.9 min on 16 vCPUs (Intel Xeon)."]}}